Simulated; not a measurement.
{"formula": "CsZnBr3", "space_group": "C2/m", "property": "effective masses", "method": {"name": "r²SCAN+rVV10 without spin–orbit coupling or phonons, as the bare bands' conductivity masses, averaged over each edge's carriers at 300 K", "program": "The DFT code and BoltzTraP2 26.3.1", "known_error": "In our tests against HSE06 with spin–orbit coupling, r²SCAN's mean masses were 8% off for the electrons of 12 semiconductors and 13% off for the holes of nine, which were mostly too light."}, "notes": ["A carrier's mass is the harmonic mean over directions.", "The distance to the next band is the least at one k-point, among the states within 0.1 eV of the edge.", "The remaining notes are on the crystal's structure and ground state.", "The gap of a halide in r²SCAN+rVV10 is typically 25 to 35% too narrow, by our tests."], "caution": "The crystal's structure or ground state is in some doubt; see the notes after the results.", "structure": {"cell": {"a": 11.791, "b": 10.12, "c": 5.748, "beta": 90.12}, "sites": [["Cs", "4i", 0.1777, 0, 0.7397], ["Zn", "4g", 0, 0.3379, 0], ["Br", "4i", 0.3912, 0, 0.2294], ["Br", "8j", 0.1194, 0.2111, 0.2426]], "relaxed_in": "r²SCAN+rVV10", "starting_structure": "a calculated one from the Open Quantum Materials Database"}, "values": {"electron_mass_mₑ": 0.38, "electron_masses_by_direction_mₑ": {"at 19° from the normal to the bc plane": 0.35, "along b": 0.37, "at 19° from c": 0.44}, "electron_density_of_states_mass_mₑ": 0.37, "effective_density_of_conduction_states_at_300_K_per_cm3": 5.7e+18, "conduction_bottom_at": "Γ", "distance_to_the_next_conduction_band_eV": 0.89, "hole_mass_mₑ": 1.7, "hole_masses_by_direction_mₑ": {"at 5° from [10−1]": 0.81, "along b": 2.3, "at 31° from the normal to the ab plane": 6.9}, "hole_density_of_states_mass_mₑ": 2.1, "effective_density_of_valence_states_at_300_K_per_cm3": 7.8e+19, "valence_top_at": "Γ", "distance_to_the_next_valence_band_eV": 0.13}, "ground_state": {"method": "r²SCAN+rVV10", "program": "dft", "energy_above_hull_meV_per_atom": 0, "magnetic_order": "none"}, "notes_on_the_results": {"notes": ["The remaining notes are on the crystal's structure and ground state.", "Learned potentials relaxed some other structures of this formula and put them higher, and DFT didn't calculate them, so one may still be lower."]}, "run_times": {"this_property": ["r²SCAN+rVV10 single point with band energies, 6 runs (10 atoms, 30 k-points): from 5 s (bands at 48 k-points) to 19 s (bands at 320 k-points) on 16 vCPUs, summing to 66 s.", "BoltzTraP2, band interpolation and Boltzmann transport (10 atoms, 6 bands, 619 irreducible k-points): 26 s on 4 vCPUs (AMD EPYC).", "Together these used 19 vCPU-minutes."]}}